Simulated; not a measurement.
{"formula": "CaIn2S4", "space_group": "P4_122", "property": "relaxed structure and formation energy", "method": {"name": "r²SCAN", "program": "dft", "known_error": "On compounds other than oxides and halides in our tests, it missed measured formation enthalpies by 0.06 eV per atom and volumes by 1.6% on average. Its competing phases and elements may have used any of our builds. Put on one zero, their energies agreed within 0.13 meV per atom in nine of ten, but about one magnetic run in fifty ended in another state."}, "notes": ["A learned potential took the relaxation's first steps, and DFT finished it. No distortion of lower symmetry was looked for, except any that an order of spins or orbitals brings, so the crystal may be unstable against one.", "The hull is built from a list of measured and predicted phases of these elements, in the same method. Most of those were relaxed by a learned potential and then loosely by DFT, which in a few left the potential's cell as it was.", "A label such as In1 counts that element's sites, in the structure's order.", "The formation energy is relative to fcc Ca, tetragonal In and orthorhombic S₈.", "The gap in r²SCAN is typically 20 to 30% too narrow, by our tests."], "structure": {"cell": {"a": 7.856, "c": 10.975}, "sites": [["Ca", "4a", 0, 0.2463, 0], ["In", "4b", 0.5, 0.2418, 0], ["In", "4c", 0.2587, 0.2587, 0.375], ["S", "8d", 0.0086, 0.2611, 0.7459], ["S", "8d", 0.2629, 0.4845, 0.9886]], "relaxed_in": "r²SCAN", "before_relaxation": {"source": "a calculated one from the Alexandria database", "space_group": "P4_122", "cell": {"a": 7.91, "c": 11.07}, "sites": [["Ca", "4a", 0, 0.2465, 0], ["In", "4b", 0.5, 0.2422, 0], ["In", "4c", 0.2585, 0.2585, 0.375], ["S", "8d", 0.0088, 0.26, 0.747], ["S", "8d", 0.2619, 0.4839, 0.9885]]}}, "values": {"formation_energy_eV_per_atom": -1.218, "energy_above_hull_meV_per_atom": 33, "cohesive_energy_eV_per_atom": 3.89, "band_gap_eV": 1.43, "gap_is_direct": true, "least_direct_gap_eV": 1.43, "density_g_per_cm3": 3.9, "volume_Å3_per_atom": 24.19, "magnetic_order": "none", "dimensions_of_bonding": 3, "is_polar": false, "nearest_neighbours_Å": {"In–S": 2.48, "Ca–S": 2.77}, "neighbours": {"Ca": "6 S (2 at 2.77 and 4 at 2.79 Å) [CaS₆ octahedron, angles 85 to 96°]", "In1": "6 S (2 at 2.62, 2 at 2.63 and 2 at 2.67 Å) [InS₆ octahedron, angles 83 to 93°]", "In2": "4 S (2 at 2.48 and 2 at 2.51 Å) [InS₄ tetrahedron]", "S1": "2 In at 2.48 and 2.62 Å and 2 Ca at 2.77 and 2.79 Å", "S2": "3 In (1 at 2.51, 1 at 2.63 and 1 at 2.67 Å) and 1 Ca at 2.79 Å"}, "shortest_distances_of_other_pairs_Å": {"Ca–Ca": 3.87, "Ca–In": 3.89, "In–In": 3.97}, "lowest_mixture_of_other_formulas": [{"formula": "In2S3", "space_group": "I4_1/amd", "share_of_atoms": 0.714, "formation_energy_eV_per_atom": -0.767, "structure_is_from": "the Materials Project"}, {"formula": "CaS", "space_group": "Fm-3m", "share_of_atoms": 0.286, "formation_energy_eV_per_atom": -2.461, "structure_is_from": "the Materials Project"}], "energy_above_that_mixture_meV_per_atom": 33}, "measured": ["Measured on CaIn2S4 (Fd-3m): band gap 1.98 eV.", "Measured on CaIn2S4 (spinel, Fd-3m): density 4.1 g/cm³.", "Measured on CaIn2S4 (spinel, Fd-3m): density 4.198 g/cm³ (X-ray density).", "Measured on CaIn2S4 (Fd-3m): optical gap 2.03 eV (powder, direct, hydrothermal microspheres, UV-Vis DRS Tauc plot).", "Measured on CaIn2S4 (Fd-3m): volume 22.33 Å³/atom (diffraction)."], "notes_on_the_results": {"notes": ["Through its 6 S, Ca shares edges with 2 Ca and 4 In, and corners with 6 In. Through its 6 S, In1 shares edges with 4 Ca and 2 In, and corners with 6 In (In–S–In 124 to 127°). Through its 4 S, In2 shares corners with 6 Ca and 6 In (In–S–In 124 to 127°).", "Another structure of this formula, one from OQMD in space group Cccm, lies 8 meV per atom above the crystal.", "No moments survive from a start with parallel spins.", "The band gap is direct, at Γ."]}, "run_times": {"relaxation_and_ground_state": ["The learned potential PET-MAD, first guess at the structure, which DFT may not use (28 atoms): 14 s on 4 vCPUs (Intel Xeon).", "r²SCAN single point, 2 runs (28 atoms): 39 s (64 k-points) and 41 s (3×3×3 k-mesh, spin-polarised) on 4 vCPUs (AMD EPYC).", "r²SCAN relaxation (28 atoms, 3×3×3 k-mesh, 4 steps): 15 s on 16 vCPUs (AMD EPYC).", "r²SCAN single point with band energies (28 atoms, 3×3×3 k-mesh, bands at 29 k-points): 14 s on 16 vCPUs (AMD EPYC).", "r²SCAN single point with band energies (28 atoms, 3×3×3 k-mesh, bands at 7 k-points): 30 s on 4 vCPUs (AMD EPYC).", "Together these used 16 vCPU-minutes."]}}